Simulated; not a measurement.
{"formula": "Zr3MnIr2", "space_group": "P4/mmm", "property": "magnetic moments under pressure", "method": {"name": "r²SCAN, from cells of slightly less and more volume with the shape and atoms relaxed, at 0 K", "program": "dft", "known_error": "In our tests of r²SCAN on three strongly magnetic metals, the net moment's fall with pressure was within 12% of the measured one in two of them, but three times too small in YFe₂, and in 29 crystals whose d ln m/d ln V was 1 or more, another meta-GGA found no magnetic order in half, and typically differed by a factor of two in the rest."}, "notes": ["The values leave out spin–orbit coupling.", "The remaining notes are on the crystal's structure and ground state.", "r²SCAN can give a metal moments that are too large, or that the real one lacks, and can choose the wrong order."], "values": {"log_moment_slope_with_log_volume": 1.2, "hydrostatic_bulk_modulus_GPa": 145}, "structure": {"cell": {"a": 3.291, "c": 10.049}, "sites": [["Zr", "1a", 0, 0, 0], ["Zr", "2g", 0, 0, 0.326], ["Mn", "1d", 0.5, 0.5, 0.5], ["Ir", "2h", 0.5, 0.5, 0.1588]], "relaxed_in": "r²SCAN", "starting_structure": "a guess, made by putting other elements into a known structure and scaling its cell"}, "ground_state": {"method": "r²SCAN", "program": "dft", "energy_above_hull_meV_per_atom": 119, "magnetic_order": "antiferromagnetic"}, "notes_on_the_results": {"notes": ["With 2% less and more volume (steps of 0.02 in ln V), and the shape and atoms relaxed, in the same magnetic order, the pressure changes by +3.03 and −2.78 GPa, which is a bulk modulus of 145 GPa. Each 1% of volume changes a by 0.31% and c by 0.37%.", "The integral of the spin density's size, which is 0.87 μB per atom, changes by −2.42% when squeezed and by +2.38% when stretched, so d ln m/d ln V is 1.20."]}, "run_times": {"this_property": ["r²SCAN relaxation in a fixed cell, 5 runs (12 atoms, 484 k-points, spin-polarised): from 22 s (2 steps) to 42 s (3 steps) on 16 vCPUs, summing to 2.5 min."]}}